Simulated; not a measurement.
{"formula": "Ni2Pd3Zn", "space_group": "Cmmm", "property": "Bader charges", "method": {"name": "r²SCAN, with Bader's analysis of the density", "program": "our DFT code", "known_error": "In our tests on over 100 crystals, our DFT code's and VASP's mean charges of an element differed by 0.01 e in the median, and by about 0.3 e at most, in perchlorates, where our DFT code's match a calculation with all the electrons."}, "notes": ["Sites are numbered by element in the order of the structure's list, and are given only where an element's atoms differ by 0.05 e or more.", "A Bader charge is not an oxidation state: in a salt it's usually smaller, and in an alloy it also counts how the atoms share the space.", "Our own script averages the atoms' charges, and gives any maximum of the density on a bond between two like atoms of a non-metal or metalloid to those atoms.", "Electrons between the atoms, as in an electride, count as an atom's unless the density has a maximum there.", "The remaining notes are on the crystal's structure and ground state.", "r²SCAN can give a metal moments that are too large, or that the real one lacks, and can choose the wrong order."], "values": {"mean_charges_e": {"Ni": 0.3, "Pd": -0.37, "Zn": 0.5}, "charges_of_unlike_sites_e": {"Ni1": 0.32, "Ni2": 0.23, "Ni3": 0.32}, "mean_basin_volumes_Å3": {"Ni": 10.9, "Pd": 15.8, "Zn": 10.8}}, "structure": {"cell": {"a": 4.226, "b": 12.67, "c": 5.972}, "sites": [["Ni", "2a", 0, 0, 0], ["Ni", "2d", 0, 0, 0.5], ["Ni", "4i", 0, 0.3326, 0], ["Pd", "4l", 0, 0.5, 0.2464], ["Pd", "8n", 0, 0.1668, 0.2483], ["Zn", "4j", 0, 0.3366, 0.5]], "relaxed_in": "r²SCAN", "starting_structure": "a calculated one from the Alexandria database"}, "ground_state": {"method": "r²SCAN", "program": "our DFT code", "energy_above_hull_meV_per_atom": 76, "magnetic_order": "ferromagnetic"}, "run_times": {"this_property": ["Our DFT code, r²SCAN single point with Bader charges (12 atoms, 540 k-points, spin-polarised): 49 s on 16 vCPUs (Intel Xeon)."]}}